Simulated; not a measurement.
{"formula": "FeSe2", "space_group": "Pnnm", "property": "large polarons", "method": {"name": "r²SCAN, by Fröhlich's model and Feynman's solution of it, from the band masses, the Born charges and the vibrations at Γ", "program": "dft", "known_error": "In our tests on six simple semiconductors and halides, the electrons' coupling lay within 20% of the value that follows from measurements in five (listed by Devreese, arXiv:cond-mat/0004497) and was half of it in CuCl (whose measured phonon we took from memory), and holes, edges of d or f bands and compounds of Pb, Bi or Po weren't tested."}, "notes": ["Spin–orbit coupling is left out. Where the edge is made of the p, d or f levels of Se, it can change a mass severalfold, and the other values change with the mass.", "Masses are in electron masses, at the polar phonons' energy from each band edge, and α is the Fröhlich coupling. The model leaves out short-range forces, which can trap a carrier whatever its α.", "Here k is in the reciprocal vectors of the cell that is given."], "caution": "Some of these results are doubtful; see the notes after them.", "structure": {"cell": {"a": 4.783, "b": 5.759, "c": 3.583}, "sites": [["Fe", "2a", 0, 0, 0], ["Se", "4g", 0.2134, 0.3697, 0]], "relaxed_in": "r²SCAN", "starting_structure": "a measured one from the Crystallography Open Database"}, "values": {"electron_frohlich_coupling": 0.289, "electron_polaron_binding_meV": 12, "electron_polaron_mass_m_e": 1.9, "hole_frohlich_coupling": 0.191, "hole_polaron_binding_meV": 7.6, "hole_polaron_mass_m_e": 0.75, "mean_longitudinal_polar_phonon_meV": 40}, "ground_state": {"method": "r²SCAN", "program": "dft", "energy_above_hull_meV_per_atom": 21, "magnetic_order": "none"}, "notes_on_the_results": {"notes": ["ε∞ is 18.09 and ε₀ is 23.1, and 1/ε∞ − 1/ε₀, as a mean over directions, is 0.0118. The longitudinal polar modes that screen most lie between 33 and 43 meV.", "Electrons, at the zone-boundary point k = (0, 0.5, 0.5): the conductivity mass is 1.8, and α uses ⟨√m⟩² = 1.8, over 2 bands. Summed over the polar modes, α is 0.29, and with a mean phonon of 40 meV the length √(ħ/2mω) is 7.3 Å. The polaron is bound by 11.6 meV, and its mass is 1.9. By direction and band, the masses run from about 0.80 to 4.0 or more, so one mass stands for them only roughly. Another valley at a point near k = (0, 0.37, 0), 0.15 eV further from the gap, is left out.", "Holes, at a point near k = (0.37, 0, 0): the conductivity mass is 0.73, and α uses ⟨√m⟩² = 0.76. Summed over the polar modes, α is 0.19, and with a mean phonon of 40 meV the length √(ħ/2mω) is 11.2 Å. The polaron is bound by 7.6 meV, and its mass is 0.75.", "With so narrow a calculated gap, ε∞ and a light band's mass can be far off, and the polarons' values with them.", "The remaining notes are on the crystal's structure and ground state.", "At its size, the gap in r²SCAN is typically 20 to 40% too narrow, by our tests, and can be under half the real one."]}, "run_times": {"this_property": ["r²SCAN DFPT Γ-point phonons, permittivity and Born charges with their ground state (6 atoms, 240 k-points, 960-point k-mesh for the field's response in a reduced basis): 3.4 min on 16 vCPUs (AMD EPYC).", "r²SCAN single point with band energies, 5 runs (6 atoms, 240 k-points): from 9 s (bands at 56 k-points) to 14 s (bands at 7 k-points) on 4 vCPUs, summing to 56 s.", "Together these used 59 vCPU-minutes."]}}